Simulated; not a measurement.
{"formula": "Mg6ZrO8", "space_group": "Fm-3m", "property": "point defect", "of": {"defect": "Zr vacancy"}, "method": {"name": "r²SCAN supercell at one k-point, searched from several starting structures in PBEsol, corrected for its size, and set against HSE06's band edges", "program": "VASP 6.6.1, with our DFT code for the band edges and the permittivity, and pydefect 0.10.1 for the correction"}, "notes": ["At a charge of −2 or above, the vacancy's holes can bond the anions around it in many ways. So further starting structures brought those anions together, or moved one towards the empty site. The most promising new structures, if any, were also relaxed in r²SCAN, and count where it finds them clearly lower. A still lower one isn't ruled out.", "Each charge's spin was chosen at a k-point that splits degenerate levels, and in PBEsol unless another came close there, so a higher one may be the true one. Only the nearest neighbours are listed, so longer bonds may be left out.", "The remaining notes are on the crystal's structure and ground state.", "The gap in r²SCAN is typically 20 to 30% too narrow, by our tests."], "caution": "Some of these results are doubtful; see the notes after them.", "values": {"stable_charges": null, "transition_levels": null, "formation_energy_with_fermi_level_at_valence_band_top_eV": null, "formation_energy_with_fermi_level_in_mid_gap_eV": null}, "structure": {"cell": {"a": 8.577}, "sites": [["Mg", "24d", 0, 0.25, 0.25], ["Zr", "4a", 0, 0, 0], ["O", "8c", 0.25, 0.25, 0.25], ["O", "24e", 0.2404, 0, 0]], "relaxed_in": "r²SCAN", "starting_structure": "a guess, made by putting other elements into a structure that a learned potential had relaxed, and scaling its cell"}, "ground_state": {"method": "r²SCAN", "program": "our DFT code", "energy_above_hull_meV_per_atom": 139, "magnetic_order": "none"}, "notes_on_the_results": {"notes": ["The perfect crystal gains by a distortion that a defect or a carrier set off in another calculation, so it is probably unstable at 0 K, and these numbers are for the undistorted form.", "Charges from +2 to −4 were calculated, in a supercell of 90 atoms whose images lie 10.5 Å apart. There, at one mean-value k-point, away from Γ, VASP relaxed 48 defect structures with PBEsol, and then, with r²SCAN, the best at each charge that the defect held. A relaxation stops, often at its first step in the second functional, once it is predicted to gain under 4 meV more in the first or 8 meV in the second, and that gain is counted. One that runs out of steps may have up to 50 meV left. The size correction (after Kumagai and Oba) uses a static permittivity of 12.2.", "The band edges are HSE06's, by our DFT code, 6.2 eV apart. Aligned by the mean electrostatic potential, HSE06's valence-band top lies 0.87 eV below r²SCAN's, and its conduction-band bottom 0.06 eV above r²SCAN's, whose gap is 5.28 eV with the supercell's settings. Unless it is said below, a deep level stays put while those edges move, so its depth changes by that edge's shift.", "The defect's levels aren't settled, since at a charge of +1 a run didn't finish or didn't settle.", "The study goes on without counting those runs of the defect, so none of the numbers below is settled. That leaves no calculated state at a charge of +1, though one there may be stable. It may lie far lower, so any formation energy below may be far too high, and any charge beyond those that were calculated is a guess. As the Fermi level rises through the gap, the defect's charge goes from +2 to 0, then −1, then −2, then −3, then −4. (+2/0) isn't settled: at a charge of +1, a state that holds its electron may be missing. Whatever that state's energy, the charges +2 and 0 cross 0.79 eV above the valence-band top and 5.43 eV below the conduction-band bottom. The charge of 0 may not be stable at all, since the state at a charge of +1 may lie lower. (0/−1) lies 1.89 eV above the valence-band top and 4.33 eV below the conduction-band bottom. (−1/−2) lies 2.31 eV above the valence-band top and 3.90 eV below the conduction-band bottom. (−2/−3) isn't settled: it comes out 2.53 eV above the valence-band top and 3.68 eV below the conduction-band bottom, but would move towards the trapped hole's level by as much as that one is too deep. The crossing (−2/−4) doesn't depend on that, and lies 3.21 eV above the valence-band top. (−3/−4) lies 3.89 eV above the valence-band top and 2.32 eV below the conduction-band bottom: its hole traps itself on a single O (one with 4 Mg neighbours). That comes from the closed shell's own orbital, counted from the band edge, which avoids the self-interaction that spreads such a carrier. This level moves with that edge, so HSE06's shift is no part of its depth.", "At a charge of −4, its 6 nearest O (at first 2.06 Å away) move about 0.15 Å outwards. At a charge of −2, with two unpaired electrons and 91% of the atoms' spin on six O, its 6 nearest O (at first 2.06 Å away) move about 0.05 Å outwards. At a charge of −1, with three unpaired electrons and 90% of the atoms' spin on six O, its 6 nearest O (at first 2.06 Å away) move about 0.05 Å outwards. At a charge of 0, with four unpaired electrons and 90% of the atoms' spin on six O, its 6 nearest O (at first 2.06 Å away) move by under 0.05 Å on average. At a charge of +2, with two unpaired electrons and 86% of the atoms' spin on three O, one O atom nearby moves 1.9 Å, into the empty site, and then has 2 O at 1.50 Å. At a charge of −3 the defect has the trapped hole. 85% of its orbital is on one O. The O's 4 bonds to Mg, of 2.01 Å, lengthen by 0.14 Å.", "Formation energy, not settled: 2.25 eV with the Fermi level in mid-gap (3.26 eV at the valence-band top and −9.40 eV at the conduction-band bottom), under the conditions of growth that favour the defect most, with a chemical potential, counted from the element at 0 K, of −9.03 eV for Zr, in equilibrium with O₂ gas at 1000 K and 1 bar and solid ZrO₂ from the Materials Project. Under the conditions that favour it least, it costs 8.63 eV more. Where the energy is below zero, the defect would form until it had moved the Fermi level. These energies put the crystal 139 meV per atom above its competing phases of other formulas, so it is taken as level with them, which narrows the chemical potentials' range or fixes them.", "At a charge of −3 the defect can capture an electron from the conduction-band bottom, which frees 2.32 eV. Its luminescence isn't settled, since its levels aren't, so these numbers are only for information. The atoms then move, by 1.7 amu^½ Å in mass-weighted distance, and give 1.24 eV to phonons, so the emission peaks at 1.09 eV. Of that relaxation, 0.42 eV is the correction for the cell's size, mostly for the ions' polarisation beyond it. The motion and its forces are only those within the cell. By the forces that set off that motion, the phonons' mean energy is 59 meV, and so the Huang–Rhys factor is 21. That makes the band 0.64 eV wide at half its height in the cold, and 0.70 eV at 300 K. The two states' parabolas cross 0.24 eV up, which is the classical barrier to capture without light. Any error in HSE06's gap passes into these energies."], "on_the_method": {"known_error": "This sort of defect wasn't checked systematically, but donors' levels deeper than 0.1 eV were 0.4 eV from measured ones on average, and anion vacancies' 0.6 eV; formation energies were 0.5 eV off for Schottky and Frenkel pairs, nearly all in halides, and a like calculation of neutral oxygen vacancies was 0.8 eV off."}}, "run_times": {"this_property": ["Our DFT code, r²SCAN single point (15 atoms, 4×4×4 k-mesh): 4 s on 4 vCPUs (AMD EPYC).", "Our DFT code, HSE06 single point with band energies (15 atoms, 3×3×3 k-mesh, bands at 1 k-point): 13 s on 16 vCPUs (AMD EPYC).", "Our DFT code, r²SCAN single point with band energies (15 atoms, 5×5×5 k-mesh, bands at 4 k-points): 6 s on 4 vCPUs (AMD EPYC).", "Our DFT code, r²SCAN DFPT Γ-point phonons, permittivity and Born charges with their ground state (15 atoms, 4×4×4 k-mesh, further k-points of its own for the field's response): 17 s on 16 vCPUs (AMD EPYC).", "pydefect, finite-size charge corrections, 51 runs: 1 to 4 s each on 4 vCPUs, summing to 2.2 min.", "Its runs, timed or not, include those on the perfect crystal, and any on an element, but not those behind its hull of competing phases."]}}